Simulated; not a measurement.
{"material": "amorphous Ti₅₁Si₃₅Ta₁₄ oxide", "nominal_atomic_percent": {"O": 67.43, "Si": 11.4, "Ta": 4.56, "Ti": 16.61}, "how_its_cells_were_made": "The learned potential PET-MAD-S 1.6 cooled 6 melts of about 101 atoms (starting temperature 3500 to 4400 K) at 76 to 97 K/ps, with its pressure corrected to DFT's, to 45% of their starting temperature, and then to 300 K in a few ps. VASP, in r²SCAN+rVV10 without spin, then relaxed each glass's atoms and volume at 0 K. Springs kept the hot anions from pairing. So fast a quench leaves more disorder than a real glass has, and the composition may really crystallise or unmix.", "cell": "Number 1 of 6. One cell's values scatter about the glass's.", "atoms_in_the_cell": {"O": 68, "Si": 12, "Ta": 4, "Ti": 17}, "structure": {"method": "A learned potential's quench, last relaxed in r²SCAN+rVV10 by our DFT code.", "cubic_cell_side_angstrom": 11.337, "positions_angstrom": {"O": [[7.29, 1.69, 10.02], [2.46, 7.07, 2.16], [8.59, 5.34, 2.34], [8.01, 2.78, 2.36], [9.69, 6.61, 0.29], [1.33, 3.6, 3.39], [0.75, 8.77, 3.38], [6.91, 8.08, 1.89], [0.83, 1.93, 5.32], [5.84, 2.13, 0.84], [4.63, 5.51, 6.07], [3.16, 1.61, 1.19], [4.54, 8.88, 2.14], [0.3, 0.99, 8.05], [3.85, 5.52, 10.14], [11.15, 9.69, 7.52], [6.4, 9.43, 4.34], [5.42, 0.47, 8.18], [10.16, 10.13, 2.31], [10.08, 0.22, 5.56], [2.09, 9.86, 1.07], [4.83, 0.1, 5.51], [5.07, 0.24, 3.03], [7.7, 11.15, 3.08], [5.52, 6.73, 8.22], [5.21, 2.96, 5.85], [9.3, 1.26, 0.54], [11.04, 4.49, 10.36], [5.28, 9.09, 6.87], [11.2, 5.63, 2.36], [9.89, 9.12, 4.88], [9.13, 0.25, 7.97], [6.75, 6.97, 5.82], [8.38, 8.66, 7.15], [9.9, 2.6, 6.69], [2.99, 10.24, 3.93], [3.63, 7.83, 11.18], [5.95, 4.02, 9.69], [6.41, 10.61, 0.84], [9.79, 2.4, 9.28], [2.35, 4.19, 0.81], [3.57, 2.88, 10.28], [7.53, 4.29, 4.57], [1.38, 6.66, 10.84], [11.13, 6.97, 8.87], [6.01, 8.07, 10.64], [8.48, 3.68, 11.08], [10.32, 1.34, 3.21], [3.08, 1.61, 4.08], [1.04, 2.19, 10.98], [7.58, 1.71, 5.01], [6.88, 4.7, 7.23], [3.88, 3.9, 7.97], [2.71, 3.75, 5.59], [2.08, 0.03, 9.83], [4.71, 5.92, 1.26], [1.34, 9.08, 9.61], [10.8, 3.29, 1.48], [4.34, 10.99, 11.07], [8.68, 5.2, 9.04], [7.52, 10.72, 6.17], [10.03, 3.79, 3.9], [4.22, 9.41, 9.21], [2.59, 10.69, 7.18], [2.61, 7.19, 8.53], [7.47, 2.4, 7.67], [9.7, 7.67, 2.76], [7.22, 10.34, 9.42]], "Si": [[5.98, 6.0, 6.84], [9.78, 6.34, 1.88], [2.01, 2.72, 4.58], [1.24, 7.46, 9.4], [10.46, 8.94, 3.37], [4.08, 4.02, 6.38], [11.26, 4.08, 2.8], [2.52, 2.69, 0.16], [4.33, 4.08, 9.51], [3.88, 0.22, 4.18], [8.46, 4.04, 3.28], [10.13, 1.58, 7.92]], "Ta": [[2.83, 6.03, 0.59], [9.58, 9.99, 6.59], [2.45, 8.94, 2.59], [10.6, 2.8, 11.02]], "Ti": [[7.62, 3.67, 9.11], [5.34, 7.55, 0.99], [1.18, 10.75, 8.28], [4.42, 10.59, 7.36], [10.4, 1.85, 5.05], [7.25, 0.67, 8.57], [5.89, 9.9, 10.46], [6.99, 3.22, 5.97], [10.04, 5.94, 9.95], [7.69, 2.33, 0.55], [6.84, 8.75, 6.06], [2.79, 9.99, 10.61], [9.3, 0.36, 2.25], [6.76, 0.15, 4.73], [4.25, 7.41, 9.3], [6.36, 9.63, 2.5], [4.81, 0.78, 1.17]]}}, "density": {"method": "The volume that VASP's r²SCAN+rVV10 gave after the learned potential's quench.", "known_error": "It was 4% from the measured density (root mean square) in 45 oxide glasses and dense films.", "g_per_cm3": 3.38}, "thermal_conductivity": {"method": "Calculated by the harmonic theory of Allen and Feldman, in r²SCAN+rVV10 without spin, by our plane-wave PAW DFT code. That relaxed the cell's atoms again at its volume, to 0.003 eV/Å, and found its force constants by perturbation theory, at 500 eV and Γ. They were interpolated to 4×4×4 wavevectors, with the long-ranged forces of the Born charges. A mode's diffusivity sums its couplings to the others by the heat flux, and we gave that sum's delta function a Gaussian's standard deviation of 1.3 meV, which is four spacings of the lower half of the modes. The modes have Bose–Einstein statistics, and the structure is frozen at every temperature. Anharmonicity, the long free paths of sound waves, any electrons' heat and a film's interfaces are left out.", "known_error": "It usually reads low, and it failed its check on films. For about 55 bulk oxide glasses at room temperature, it gave a median 0.8 of the measured value, and 0.65 to 1.1 for eight in ten. About a quarter of those were measured as diffusivities, which we multiplied by our own heat capacities. For 19 oxide and nitride films the median was 0.8 too, but that range was 0.5 to 1.6, and it predicted the changes between one laboratory's films no better than assuming none. In–Zn and In–Ga–Zn oxides read 0.45 to 0.75, and no oxide of Hf or Zr could be checked. Other temperatures are nearly unchecked, and the cold values can be much lower still, as Si₃N₄'s was at 100 K.", "at_300_k_w_per_m_k": 0.724, "along_x_y_and_z_at_300_k_w_per_m_k": [0.761, 0.663, 0.748], "by_temperature_w_per_m_k": {"100 K": 0.368, "150 K": 0.502, "200 K": 0.598, "250 K": 0.669, "300 K": 0.724, "400 K": 0.798, "500 K": 0.844, "600 K": 0.873}}, "dielectric_response": {"method": "Perturbation theory in r²SCAN+rVV10 by our DFT code, on a shifted 2×2×2 mesh, with the ions' part from the harmonic modes at Γ. One soft mode can dominate that part in a cell.", "known_error": "These weren't themselves checked against measurements. In 356 oxide cells both constants were a median 2% above those of a method in VASP, whose static constant erred by about 25% against measured oxides. That one was 1.6 to 1.8 times too high for five of nine films with much La or Zr, and only 0.4 to 0.6 of the four highest measured constants, those of Nb₂O₅, SrTa₂O₆, LaLuO₃ and a bismuth borate.", "electronic_dielectric_constant": 3.36, "static_dielectric_constant": 10.4, "mean_born_charges_e": {"O": -2.09, "Si": 3.8, "Ta": 5.55, "Ti": 4.38}}, "run_times": ["r²SCAN+rVV10 relaxation, perturbation theory with a field and Allen–Feldman sums in our DFT code (101 atoms): 507 s on 16 vCPUs (AMD EPYC)."]}